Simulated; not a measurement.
{"formula": "KSb4F13", "space_group": "I-4", "property": "surface energy and band edges", "of": {"face": "(1 1 0)", "termination": "half a plane of K, with F at 0.53 Å beneath it as cut"}, "method": {"name": "r²SCAN on a slab, with HSE06 for the band edges that are marked so", "program": "dft", "known_error": "In our tests on ten faces, ionisation energies were on average 0.4 eV off in HSE06 and 0.8 in r²SCAN, and up to 1.1 and 1.7 too low (MgO), and seven faces' affinities 0.3 and 0.4 eV off on average, and up to 0.9 and 1.2; the surface energy is untested."}, "notes": ["The band edges are the crystal's own, and leave out the face's states in the gap.", "The cut leaves half of one plane on each side, and a face that ends in a whole plane can have very different values.", "The slab is bare and stoichiometric. A learned potential (PET-OMat) chose its cut and starting positions, from which r²SCAN relaxed it, with its middle held. A reconstruction may have been missed.", "The values leave out spin–orbit coupling.", "The remaining notes are on the crystal's structure and ground state.", "The gap of a halide in r²SCAN is typically 25 to 35% too narrow, by our tests."], "values": {"surface_energy_J_per_m2": 0.23, "ionisation_energy_eV": 7.49, "electron_affinity_eV": 2.2, "ionisation_energy_hse06_eV": 8.07, "electron_affinity_hse06_eV": 1.95, "gap_at_face_eV": 5.18, "filled_surface_states_above_valence_top_eV": 0.11, "tensile_surface_stress_averaged_over_directions_N_per_m": -0.2, "outer_atoms_move_out_from_slab_middle_A": {"K": -0.55}}, "structure": {"cell": {"a": 9.551, "c": 6.371}, "sites": [["K", "2a", 0, 0, 0], ["Sb", "8g", 0.0241, 0.2979, 0.497], ["F", "2c", 0, 0.5, 0.25], ["F", "8g", 0.0709, 0.8501, 0.6633], ["F", "8g", 0.0846, 0.3675, 0.9032], ["F", "8g", 0.0959, 0.7701, 0.2713]], "relaxed_in": "r²SCAN", "starting_structure": "a calculated one from the Materials Project", "slab": {"atoms": 108, "thickness_A": 20.3, "surface_cell": {"a": 6.37, "b": 13.51, "gamma": 90.0}}}, "ground_state": {"method": "r²SCAN", "program": "dft", "energy_above_hull_meV_per_atom": 0, "magnetic_order": "none"}, "notes_on_the_results": {"notes": ["The cut breaks 9.3 K–F (2.67 to 2.94 Å) bonds per nm², besides 4.6 Sb–F (2.68 Å) contacts, for the two new faces together.", "Another cut of this face gives 0.22 J/m², as the mean of its two sides."]}, "run_times": {"this_property": ["The learned potential PET-OMat, first guess at the structure, which DFT may not use (18 atoms): 9 s on 4 vCPUs (Intel Xeon).", "The learned potential PET-OMat, screening and relaxations of candidate slabs, 4 runs (at most 128 atoms): from 2.9 min (1 face) to 10 min (14 faces) on 16 vCPUs, summing to 21 min.", "r²SCAN single point, 21 runs: from 10 s (36 atoms, 24 k-points) to 22 min (180 atoms, 20 k-points, cell with vacuum) on 16 vCPUs, summing to 41 min.", "r²SCAN single point, 4 runs: from 28 s (18 atoms, 42 k-points) to 78 s (72 atoms, 2 k-points, cell with vacuum) on 4 vCPUs (Intel Xeon), summing to 3.1 min.", "r²SCAN relaxation in a fixed cell, 8 runs (6 k-points, cell with vacuum): from 30 s (54 atoms, 8 steps) to 3.8 min (108 atoms, 7 steps) on 16 vCPUs, summing to 11 min.", "r²SCAN single point with band energies, 4 runs (cell with vacuum): from 2.1 min (90 atoms, 12 k-points, bands at 14 k-points) to 5.0 min (108 atoms, 8 k-points, bands at 14 k-points) on 16 vCPUs (Intel Xeon), summing to 15 min.", "r²SCAN single point with band energies, 2 runs (18 atoms, bands at 1 k-point): 12 s (3×3×3 k-mesh) and 15 s (45 k-points) on 4 vCPUs (Intel Xeon).", "HSE06 single point with band energies (18 atoms, 3×3×3 k-mesh, bands at 2 k-points): 32 s on 16 vCPUs (AMD EPYC).", "HSE06 single point, 4 runs (cell with vacuum): from 42 s (54 atoms, 4 k-points) to 98 s (72 atoms, 2 k-points) on 16 vCPUs, summing to 4.6 min.", "Together these used 25 vCPU-hours.", "These runs were for 8 cuts of its faces together."]}}